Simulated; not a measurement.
{"formula": "Sc2Al", "space_group": "P6_3/mmc", "property": "phonon-limited electrical resistivity", "method": {"name": "An attempt at harmonic phonons and their coupling to each spin's electrons by linear response in PBEsol, without spin–orbit coupling", "program": "dft", "known_error": "It leaves out magnons and disorder of the spins, and in our tests it gave 0.24 to 0.79 times the measured resistivities of seven magnets that are ordered at 300 K, and Fe's current a polarisation of 21%, against 77% measured in a film (arXiv:2412.20531)."}, "notes": ["It's in PBEsol since the DFT code's linear response in r²SCAN doesn't take magnets."], "caution": "The crystal's structure or ground state is in some doubt; see the notes after the results.", "structure": {"cell": {"a": 4.891, "c": 6.167}, "sites": [["Sc", "2a", 0, 0, 0], ["Sc", "2c", "1/3", "2/3", 0.25], ["Al", "2d", "1/3", "2/3", 0.75]], "relaxed_in": "r²SCAN", "starting_structure": "a calculated one from the Materials Project"}, "values": {"resistivity_300K_microohm_cm": null}, "ground_state": {"method": "r²SCAN", "program": "dft", "energy_above_hull_meV_per_atom": 0, "magnetic_order": "ferromagnetic", "kind_of_order_is_decided_in_this_method": false}, "notes_on_the_results": {"notes": ["No value is given. PBEsol loses its moments, so the response would be of another state than the ground state's. Either state may be the real one.", "The remaining notes are on the crystal's structure and ground state.", "The magnetic order is undecided, since the lowest states are too close to rank with confidence. DFT often gives a metal weak moments that the real one lacks, so this one's may not be real."]}, "run_times": {"this_property": ["PBEsol single point, 3 runs (6 atoms): from 7 s (100 k-points, spin-polarised) to 13 s (800 k-points, spin-polarised) on 4 vCPUs (AMD EPYC), summing to 28 s.", "PBEsol relaxation (6 atoms, 384 k-points, 4 steps): 9 s on 4 vCPUs (AMD EPYC).", "Together these used 2.5 vCPU-minutes."]}}